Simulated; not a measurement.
{"formula": "Sc2Se3", "space_group": "P-31c", "property": "Bader charges", "method": {"name": "r²SCAN, with Bader's analysis of the density", "program": "our DFT code", "known_error": "In our tests on over 100 crystals, our DFT code's and VASP's mean charges of an element differed by 0.01 e in the median, and by about 0.3 e at most, in perchlorates, where our DFT code's match a calculation with all the electrons."}, "notes": ["A Bader charge is not an oxidation state: in a salt it's usually smaller, and in an alloy it also counts how the atoms share the space.", "Our own script averages the atoms' charges, and gives any maximum of the density on a bond between two like atoms of a non-metal or metalloid to those atoms.", "The remaining notes are on the crystal's structure and ground state.", "The gap in r²SCAN is typically 20 to 30% too narrow, by our tests."], "caution": "The crystal's structure or ground state is in some doubt; see the notes after the results.", "structure": {"cell": {"a": 6.687, "c": 12.734}, "sites": [["Sc", "2b", 0, 0, 0], ["Sc", "2c", "1/3", "2/3", 0.25], ["Sc", "4f", "1/3", "2/3", 0.5166], ["Se", "12i", 0.0179, 0.342, 0.1204]], "relaxed_in": "r²SCAN", "starting_structure": "a calculated one from the Open Quantum Materials Database"}, "values": {"mean_charges_e": {"Sc": 1.81, "Se": -1.21}, "mean_basin_volumes_Å3": {"Sc": 10.8, "Se": 33.9}}, "ground_state": {"method": "r²SCAN", "program": "our DFT code", "energy_above_hull_meV_per_atom": 19, "magnetic_order": "none"}, "notes_on_the_results": {"notes": ["The remaining notes are on the crystal's structure and ground state.", "The crystal lies 19 meV per atom above another structure of this formula, one from the Materials Project in space group Fddd."]}, "run_times": {"this_property": ["Our DFT code, r²SCAN single point with Bader charges (20 atoms, 108 k-points): 45 s on 4 vCPUs (Intel Xeon)."]}}